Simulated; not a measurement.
{"formula": "Nb4Rh5As5", "space_group": "I-4", "property": "band gap", "method": {"name": "HSE06, without phonons or spin–orbit coupling, but for the values that name the coupling", "program": "dft"}, "notes": ["Coordinates of k are in the reciprocal axes of the conventional cell."], "values": {"band_gap_eV": 1.47, "gap_type": "indirect", "valence_top_at": "zone-boundary point k = (0.5, 0, 0.5)", "conduction_bottom_at": "zone-boundary point k = (0.5, 0.5, 0)", "least_direct_gap_eV": 1.74, "least_direct_gap_at": "zone-boundary point k = (0.5, 0.5, 0)", "band_gap_with_spin_orbit_eV": 1.46}, "structure": {"cell": {"a": 9.31, "c": 5.96}, "sites": [["Nb", "8g", 0.0991, 0.2008, 0.2519], ["Rh", "2a", 0, 0, 0], ["Rh", "8g", 0.1063, 0.7108, 0.4863], ["As", "2c", 0, 0.5, 0.25], ["As", "8g", 0.0935, 0.2102, 0.7534]], "relaxed_in": "r²SCAN", "starting_structure": "a calculated one from the Open Quantum Materials Database"}, "ground_state": {"method": "r²SCAN", "program": "dft", "energy_above_hull_meV_per_atom": 17, "band_gap_eV": 0.99, "magnetic_order": "none"}, "notes_on_the_results": {"notes": ["The gap with spin–orbit coupling is HSE06's, less the 0.01 eV that the coupling takes from the gap in r²SCAN on this structure."], "on_the_method": {"known_error": "In our tests on 13 compounds of Ru, Rh or Os without moments, to which it gave under 2.3 eV, HSE06's gap was always wider than the measured one, by 0.35 eV on average."}}, "run_times": {"this_property": ["HSE06 single point with band energies (14 atoms, 81 k-points, bands at 4 k-points): 85 s on 16 vCPUs (AMD EPYC).", "r²SCAN+SOC single point with band energies (14 atoms, 32 k-points, with a search for the band edges over many further k-points): 49 s on 16 vCPUs (AMD EPYC).", "Together these used 36 vCPU-minutes.", "Of these, the runs added for a study of the band edges with spin–orbit coupling (methods run: r²SCAN+SOC) used 13 vCPU-minutes.", "A calculation may also rest on runs that weren't added for it."]}}